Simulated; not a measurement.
{"material": "amorphous SiO₂/largely crystalline HfO₂ with an oxide layer of 50% Lu and 50% Pa", "family": "dipole layers between amorphous silica and largely crystalline hafnia", "design": {"dopant": "Lu", "codopant": "Pa", "share": 50}, "added_cations_1e14_per_cm2": {"Lu": 3.63, "Pa": 3.63}, "method": "Learned potentials made this structure. NEP89 quenched the two films, and PET-MAD relaxed them, and then, with every mass set to 25 u, melted the middle of the stack at 5000 K, held it at 3200 K for 4.5 ps, cooled it to 1400 K in 9 ps and then to 100 K, and relaxed it. r²SCAN at 500 eV (PAW, Γ point, dipole correction) then relaxed it for up to 12 steps, towards 0.12 eV/Å. Atoms tagged 0 stayed where the potentials put them, and those tagged 2 moved as one body. The undoped stacks' and crystalline oxides' values were calculated beforehand in the DFT code, with the same PAW files. A threshold shift is the vacuum step of a blank, which is the same stack with a layer of HfO₂, less this stack's.", "check_against_measurements": "This method missed its check: for six elements, differences between mean shifts were 0.32 V off, where 0.25 was allowed and predicting no change gives 0.44. That supports a large change's direction, and not its size. The other quantities are unchecked. No measured shift was compared for Lu. No measured shift was compared for Pa.", "limits": "There is no silicon channel, gate metal or fixed charge, and the layer was put at the interface by hand. The potentials have no explicit long-range electrostatics. PET-MAD's energies favour large dipoles more than r²SCAN's do, so it probably exaggerates differences between layers. The slab's free faces can set its gap. The melt's height is fixed by an assumed volume for each oxide, which the added thickness mostly repeats.", "note": "This is one small glass. Its step scatters from glass to glass by 0.6 to 1.2 V, depending on the layer, so only the mean of many is a prediction. A state's shares are as the DFT code divides it among the atoms, and another division would give other shares.", "zero_of_the_shifts": "The blank only adds HfO₂ to HfO₂, which should shift nothing, yet its vacuum step lies 0.26 ± 0.05 V from that of the stack with no layer, for an unknown cause. So the zero of these shifts is unsure by about that much, and those from the blank were mostly more negative than the measured ones.", "threshold_shift_of_all_cells_V": {"mean": 0.011, "standard_error": 0.061, "cells": 128, "mean_from_the_stack_with_no_layer": 0.276}, "r2SCAN": {"vacuum_step_hafnia_less_silica_eV": -0.662, "slab_gap_eV": 2.574, "highest_filled_state_shares": {"O": 0.96, "Si": 0.0, "Hf": 0.04, "Lu": 0.0, "Pa": 0.0}, "lowest_empty_state_shares": {"O": 0.09, "Si": 0.0, "Hf": 0.01, "Lu": 0.0, "Pa": 0.9}, "threshold_shift_V": -1.028, "largest_force_left_eV_per_angstrom": 0.244, "dopants": {"Lu": {"effective_coordination_number": 6.07, "oxygen_bond_angstrom": 2.254, "share_of_its_oxygens_on_Si": 0.13, "share_of_its_oxygens_on_Hf": 0.78}, "Pa": {"effective_coordination_number": 5.0, "oxygen_bond_angstrom": 2.163, "share_of_its_oxygens_on_Si": 0.21, "share_of_its_oxygens_on_Hf": 0.75}}, "Si_O_Si_bridges": 43, "oxygens_on_one_Si": 10, "O_O_bonds": 0}, "structure_from_the_learned_potentials": {"cell_angstrom": [10.5, 10.5, 29.0], "elements": "O O O O O O O O O Si O O Si Si O Si Si Si O O O O O O O Si O O O O O Si O O O O O O O O O O Si Si Si O Si O O O Si O O O Si Si O O Si Si Si O Si O Si Si O O Si O Si Si O Hf O O O O O O O Hf Hf O O O Hf Hf O Hf O O O Hf Hf O Hf O O O Hf O O O O O O Hf O O O O Hf O O Hf O Hf Hf O O O O Hf O Hf O O O O O Hf O Hf Hf O Hf Hf O Hf O Hf O O Lu O O O Pa O O O Lu Lu O Pa Pa Lu O O O O O Pa O O O O", "tags": "100100010010101110101101110110001101111000110010000000101110111110110000222121121221112121122211111112121211212221111122122112111222221221222122111111111111111111111111", "positions_angstrom": [[2.27, 2.583, 10.082], [7.977, 2.748, 6.709], [0.426, 9.484, 7.291], [2.546, 9.616, 12.527], [2.584, 2.646, 5.582], [4.185, 0.449, 6.043], [9.515, 9.741, 5.105], [1.365, 8.196, 10.542], [2.039, 4.202, 7.608], [7.746, 1.691, 7.905], [8.556, 8.134, 11.648], [6.371, 1.012, 7.448], [2.523, 1.158, 9.322], [0.568, 9.525, 5.665], [2.988, 6.717, 11.747], [5.289, 5.017, 9.488], [1.473, 6.658, 10.987], [9.56, 9.828, 8.079], [6.348, 10.248, 10.144], [1.297, 8.131, 5.168], [8.541, 6.071, 10.012], [4.034, 0.612, 9.541], [8.597, 4.931, 5.468], [0.066, 6.321, 11.751], [7.527, 2.041, 9.486], [2.236, 2.864, 11.686], [0.085, 3.268, 6.08], [5.235, 7.526, 12.726], [5.491, 6.221, 10.563], [8.351, 9.051, 7.324], [9.152, 0.88, 7.909], [5.559, 10.349, 6.701], [1.389, 1.782, 12.554], [8.029, 5.827, 12.645], [2.138, 6.81, 7.343], [1.576, 0.138, 10.114], [9.52, 9.432, 9.623], [6.254, 1.913, 11.791], [1.61, 5.707, 9.706], [9.245, 4.48, 8.052], [2.243, 1.184, 7.734], [7.773, 6.522, 7.419], [8.929, 6.54, 11.531], [9.092, 4.258, 16.748], [9.147, 3.828, 6.543], [1.614, 5.299, 5.285], [5.221, 3.154, 11.824], [8.038, 7.598, 5.082], [1.598, 0.23, 5.332], [6.657, 4.666, 8.678], [1.607, 3.85, 6.09], [4.051, 5.562, 8.601], [10.165, 6.702, 6.448], [6.602, 9.758, 5.561], [7.098, 1.07, 10.718], [1.216, 6.734, 6.008], [9.048, 3.032, 12.477], [0.014, 9.831, 12.068], [4.963, 9.785, 9.473], [2.69, 1.112, 6.164], [4.506, 7.274, 11.3], [2.034, 4.367, 12.164], [9.178, 9.542, 11.199], [4.339, 8.563, 10.337], [1.453, 9.598, 11.346], [8.066, 5.465, 8.599], [4.916, 3.69, 10.323], [8.311, 0.369, 11.533], [8.619, 6.443, 6.046], [5.19, 9.317, 7.933], [2.451, 5.576, 8.356], [8.099, 9.102, 5.712], [5.51, 3.924, 22.101], [4.04, 7.425, 23.488], [2.745, 2.178, 23.863], [2.767, 7.507, 16.938], [5.187, 9.174, 23.914], [6.745, 5.63, 20.284], [10.077, 0.029, 18.565], [8.04, 3.926, 21.911], [4.01, 6.035, 14.528], [6.627, 5.674, 22.392], [1.376, 2.178, 22.388], [1.376, 2.134, 20.287], [1.951, 1.354, 17.719], [0.228, 1.341, 15.654], [1.377, 9.176, 22.386], [0.718, 3.925, 19.552], [10.438, 2.174, 23.915], [1.43, 0.335, 19.419], [4.558, 7.004, 18.986], [2.746, 9.179, 23.861], [2.744, 5.681, 23.862], [4.04, 0.425, 23.491], [7.855, 3.974, 19.821], [6.259, 4.929, 15.437], [9.377, 10.497, 16.516], [5.427, 0.88, 16.494], [8.334, 0.517, 14.806], [8.532, 3.382, 15.497], [3.484, 0.351, 16.908], [2.79, 7.426, 21.904], [1.053, 8.966, 20.285], [5.185, 5.674, 23.913], [5.601, 4.284, 12.86], [7.995, 5.678, 23.867], [6.73, 2.23, 20.158], [1.662, 3.118, 16.549], [0.26, 3.927, 22.102], [2.015, 5.158, 16.081], [0.261, 7.427, 22.1], [10.439, 9.176, 23.914], [9.291, 7.426, 23.494], [0.894, 3.66, 14.572], [9.291, 2.487, 19.822], [0.964, 6.98, 16.386], [4.898, 8.375, 15.824], [2.182, 5.229, 14.035], [4.039, 3.924, 23.492], [8.04, 0.426, 21.909], [8.519, 7.637, 18.845], [7.997, 2.178, 23.868], [8.042, 7.425, 21.909], [6.367, 5.99, 13.72], [1.332, 5.804, 20.31], [6.628, 2.177, 22.393], [7.668, 9.398, 16.901], [4.978, 3.889, 17.442], [10.058, 8.558, 16.182], [2.79, 0.427, 21.905], [5.512, 0.427, 22.101], [9.293, 0.425, 23.492], [0.262, 0.426, 22.097], [1.376, 5.678, 22.388], [10.068, 7.122, 19.964], [5.187, 2.175, 23.918], [6.628, 9.176, 22.391], [8.19, 7.478, 16.622], [5.514, 7.425, 22.1], [9.29, 3.926, 23.495], [7.996, 9.179, 23.866], [6.46, 7.411, 19.425], [2.788, 3.927, 21.907], [10.438, 5.677, 23.916], [2.627, 7.68, 19.275], [6.768, 9.324, 20.152], [3.067, 9.819, 18.663], [2.174, 3.967, 18.305], [3.547, 8.344, 14.322], [9.484, 5.189, 19.778], [7.787, 4.179, 17.761], [3.226, 2.13, 15.594], [4.578, 6.142, 16.87], [6.506, 9.779, 15.104], [2.542, 9.991, 15.399], [8.104, 0.684, 19.529], [9.832, 2.148, 13.88], [3.066, 0.968, 13.772], [6.544, 6.778, 17.499], [10.327, 3.568, 17.522], [7.266, 7.576, 14.835], [1.49, 7.061, 14.315], [7.958, 1.378, 17.576], [6.289, 2.985, 16.374], [3.782, 2.441, 12.262], [0.654, 7.197, 18.347], [4.771, 10.15, 13.879], [9.504, 5.804, 16.388]]}, "structure_after_r2SCAN": {"cell_angstrom": [10.5, 10.5, 29.0], "elements": "O O O O O O O O O Si O O Si Si O Si Si Si O O O O O O O Si O O O O O Si O O O O O O O O O O Si Si Si O Si O O O Si O O O Si Si O O Si Si Si O Si O Si Si O O Si O Si Si O Hf O O O O O O O Hf Hf O O O Hf Hf O Hf O O O Hf Hf O Hf O O O Hf O O O O O O Hf O O O O Hf O O Hf O Hf Hf O O O O Hf O Hf O O O O O Hf O Hf Hf O Hf Hf O Hf O Hf O O Lu O O O Pa O O O Lu Lu O Pa Pa Lu O O O O O Pa O O O O", "tags": "100100010010101110101101110110001101111000110010000000101110111110110000222121121221112121122211111112121211212221111122122112111222221221222122111111111111111111111111", "positions_angstrom": [[2.266, 2.552, 10.035], [7.977, 2.748, 6.709], [0.426, 9.484, 7.291], [2.603, 9.522, 12.531], [2.584, 2.646, 5.582], [4.185, 0.449, 6.043], [9.515, 9.741, 5.105], [1.369, 8.132, 10.57], [2.039, 4.202, 7.608], [7.746, 1.691, 7.905], [8.615, 8.118, 11.657], [6.371, 1.012, 7.448], [2.544, 1.119, 9.312], [0.568, 9.525, 5.665], [3.043, 6.667, 11.727], [5.292, 5.022, 9.474], [1.5, 6.594, 11.017], [9.56, 9.828, 8.079], [6.365, 10.269, 10.161], [1.297, 8.131, 5.168], [8.554, 6.079, 10.001], [4.069, 0.623, 9.52], [8.597, 4.931, 5.468], [0.079, 6.256, 11.756], [7.548, 2.046, 9.484], [2.286, 2.822, 11.63], [0.085, 3.268, 6.08], [5.275, 7.53, 12.698], [5.521, 6.224, 10.536], [8.351, 9.051, 7.324], [9.152, 0.88, 7.909], [5.559, 10.349, 6.701], [1.455, 1.746, 12.508], [8.025, 5.809, 12.622], [2.138, 6.81, 7.343], [1.644, 0.066, 10.116], [9.542, 9.429, 9.622], [6.332, 1.985, 11.795], [1.615, 5.679, 9.707], [9.245, 4.48, 8.052], [2.243, 1.184, 7.734], [7.773, 6.522, 7.419], [8.956, 6.514, 11.525], [9.314, 4.22, 16.651], [9.147, 3.828, 6.543], [1.614, 5.299, 5.285], [5.217, 3.158, 11.766], [8.038, 7.598, 5.082], [1.598, 0.23, 5.332], [6.657, 4.666, 8.678], [1.607, 3.85, 6.09], [4.051, 5.562, 8.601], [10.165, 6.702, 6.448], [6.602, 9.758, 5.561], [7.138, 1.084, 10.727], [1.216, 6.734, 6.008], [9.195, 3.052, 12.402], [0.062, 9.831, 12.061], [4.988, 9.79, 9.477], [2.69, 1.112, 6.164], [4.538, 7.272, 11.285], [2.134, 4.325, 12.117], [9.219, 9.532, 11.201], [4.356, 8.565, 10.326], [1.505, 9.535, 11.356], [8.066, 5.465, 8.599], [4.916, 3.669, 10.264], [8.344, 0.36, 11.538], [8.619, 6.443, 6.046], [5.19, 9.317, 7.933], [2.451, 5.576, 8.356], [8.099, 9.102, 5.712], [5.602, 3.774, 21.953], [4.133, 7.275, 23.34], [2.837, 2.028, 23.715], [2.864, 7.395, 16.793], [5.279, 9.024, 23.766], [6.867, 5.472, 20.133], [10.204, -0.071, 18.427], [8.132, 3.776, 21.763], [4.297, 6.163, 14.608], [6.719, 5.524, 22.244], [1.468, 2.028, 22.24], [1.488, 1.982, 20.142], [2.122, 1.144, 17.576], [0.386, 1.292, 15.521], [1.47, 9.026, 22.238], [0.924, 3.805, 19.437], [10.531, 2.025, 23.767], [1.604, 0.198, 19.276], [4.613, 6.702, 18.93], [2.838, 9.029, 23.713], [2.836, 5.531, 23.714], [4.133, 0.275, 23.343], [7.997, 3.833, 19.692], [6.359, 4.714, 15.334], [9.583, 10.425, 16.397], [5.635, 0.859, 16.398], [8.43, 0.528, 14.774], [8.77, 3.338, 15.406], [3.745, 0.101, 16.808], [2.883, 7.276, 21.756], [1.137, 8.819, 20.127], [5.278, 5.524, 23.766], [5.425, 4.345, 12.794], [8.087, 5.528, 23.72], [6.875, 2.058, 20.016], [1.895, 2.949, 16.451], [0.352, 3.777, 21.954], [2.509, 4.954, 16.03], [0.354, 7.277, 21.953], [10.531, 9.026, 23.766], [9.384, 7.276, 23.346], [1.08, 3.666, 14.547], [9.397, 2.31, 19.708], [1.052, 6.896, 16.251], [4.837, 8.868, 16.074], [2.498, 5.091, 14.004], [4.132, 3.774, 23.344], [8.133, 0.276, 21.761], [8.594, 7.442, 18.71], [8.089, 2.028, 23.721], [8.134, 7.275, 21.762], [6.379, 5.948, 13.729], [1.472, 5.69, 20.164], [6.72, 2.027, 22.246], [7.868, 9.337, 16.841], [5.289, 3.654, 17.477], [10.222, 8.474, 16.046], [2.882, 0.277, 21.757], [5.605, 0.277, 21.954], [9.385, 0.275, 23.344], [0.354, 0.276, 21.95], [1.468, 5.528, 22.24], [10.173, 6.967, 19.832], [5.279, 2.025, 23.77], [6.721, 9.026, 22.243], [8.253, 7.404, 16.574], [5.607, 7.275, 21.952], [9.383, 3.776, 23.347], [8.088, 9.029, 23.718], [6.51, 7.246, 19.296], [2.88, 3.777, 21.759], [10.53, 5.527, 23.768], [2.729, 7.53, 19.15], [6.855, 9.161, 20.01], [3.256, 9.657, 18.594], [2.421, 3.765, 18.239], [3.695, 8.3, 14.403], [9.63, 5.033, 19.689], [8.008, 4.142, 17.644], [3.423, 1.998, 15.479], [4.585, 5.717, 16.922], [6.628, 9.791, 15.067], [2.592, 9.9, 15.295], [8.236, 0.534, 19.417], [9.974, 2.136, 13.779], [3.147, 0.868, 13.686], [6.551, 6.718, 17.345], [10.566, 3.567, 17.425], [7.181, 7.564, 14.829], [1.712, 6.875, 14.246], [8.112, 1.339, 17.472], [6.604, 2.815, 16.311], [3.826, 2.357, 12.171], [0.751, 7.013, 18.204], [4.88, 10.091, 13.793], [9.643, 5.769, 16.243]]}, "run_times": ["melt and quench of 2 cells with the learned potential PET-MAD, 64 runs (168 atoms): 2,762 to 5,632 s each on 4 vCPUs (AMD EPYC, Intel Xeon).", "r²SCAN relaxation, 128 runs (168 atoms): 359 to 2,607 s each on 16 vCPUs (AMD EPYC, Intel Xeon).", "HSE06 single point, 4 runs (168 atoms): 468 to 1,078 s each on 16 vCPUs (AMD EPYC, Intel Xeon)."]}